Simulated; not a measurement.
{"formula": "Cu5Si", "space_group": "Cmmm", "property": "optical response and colour of a metal", "method": {"name": "r²SCAN", "program": "dft", "known_error": "In our tests on 21 metals, its reflectance near 633 nm missed the measured one by 4 percentage points in the median, but by 19 to 28 in copper, TiN and AuAl₂, and in an earlier test by 38 in VN."}, "notes": ["The spectrum is that of independent particles, without local fields or spin–orbit coupling. The free electrons' damping isn't calculated, but taken as 0.1 eV. The transitions between bands are smeared by 0.1 eV, and their lifetimes, which would smooth peaks and dips, are left out.", "A reflectance is a flat surface's at normal incidence, and the colour is that of its mirror reflection in daylight. They and ε are means over polarisations. The film is free-standing and has that mean ε, and the sunlight is AM1.5G. The sphere is far smaller than the wavelength, and a value for a range is a mean over photon energy.", "r²SCAN puts the filled d bands of Cu too high, so any transitions from them begin too low, in a true metal by some tenths of an eV.", "The lowest plasmon is taken as the first energy at which ε₁ rises through zero with an ε₂ under 2, or under 5 if that zero is sharp. The strongest peak of energy loss can lie far higher. Over 8 eV ε₁ often grazes zero, so the plasmon can be many eV wide, and another zero could have counted. Its energy hasn't been tested against measurement."], "caution": "The crystal's structure or ground state is in some doubt; see the notes after the results.", "structure": {"cell": {"a": 3.627, "b": 10.497, "c": 3.64}, "sites": [["Cu", "2a", 0, 0, 0], ["Cu", "4i", 0, 0.3337, 0], ["Cu", "4j", 0, 0.1629, 0.5], ["Si", "2c", 0.5, 0, 0.5]], "relaxed_in": "r²SCAN", "starting_structure": "a calculated one from the Alexandria database"}, "values": {"unscreened_plasma_energy_of_free_electrons_eV": 7.86, "least_unscreened_plasma_energy_over_polarisations_eV": 7.5, "polarisation_of_plasmon_and_onset": "none, as they are those of the mean ε", "lowest_plasmon_eV": 17.28, "interband_onset_eV": null, "reflectance_percent": {"450 nm": 48, "550 nm": 58, "633 nm": 74, "650 nm": 79}, "permittivity_at_633_nm": {"ε1": -10, "ε2": 6.3}, "interband_ε2": {"0.5 eV": 95, "0.75 eV": 29, "1 eV": 17, "1.25 eV": 11, "1.5 eV": 7.1, "2 eV": 5.9, "3 eV": 9.8, "5 eV": 7.1}, "plasmonic_quality_−ε1/ε2_at_633_nm": 1.6, "colour_CIELAB": {"L*": 81, "a*": 6, "b*": 11, "C*": 12}, "sunlight_absorbed_by_an_opaque_piece_percent": 24, "daylight_through_a_10_nm_film_percent": 42, "width_of_hyperbolic_range_eV": 0.0, "absorption_of_a_small_sphere_in_water_um2_per_um3": {"400 to 700 nm": 25, "700 to 1350 nm": 1.7}, "mean_interband_ε2_from_800_to_2500_nm": 25}, "ground_state": {"method": "r²SCAN", "program": "dft", "energy_above_hull_meV_per_atom": 28, "magnetic_order": "none"}, "notes_on_the_results": {"notes": ["The DFT code found the electrons' ground state again for the spectrum, with its own PAW datasets, at the structure that an earlier build had relaxed. The spectrum's ε₁ includes, at each photon energy, the part from the empty bands above those that are summed, and from the atoms' cores where their datasets allow that.", "The free electrons' plasma energy is 7.86 eV (8.3 along a, 7.5 along b and 7.8 along c). With the transitions between bands, the lowest plasmon lies at 17.28 eV, where the mean ε₁ rises through zero and ε₂, with the free electrons' part, is 0.96.", "Up to 8 eV, the mean ε₂ of the transitions between bands has a local peak of 9.8 at 3.0 eV. It is already over 1 at 0.3 eV, the lowest energy that is looked at, so no onset is given. A clear window, in which it stays under 1 just above the plasmon, is looked for only where the plasmon lies under 5 eV.", "At 633 nm, depending on the polarisation, it reflects 77% along a, 74% along b and 72% along c, a contrast of 5 points.", "The absorption of a small sphere of it in water has no strong, clear peak between 0.5 and 5 eV, but rises to 63 μm² per μm³ by 5 eV. The sphere's plasmon needs ε₁ near −3.5 and a small ε₂.", "The remaining notes are on the crystal's structure and ground state.", "Another structure of this formula, one from Alexandria in space group P-62m, lies 13 meV per atom below the crystal."]}, "run_times": {"this_property": ["r²SCAN single point with independent-particle optics (6 atoms, 864 k-points, 25 empty bands, k·p interpolation between 432 of the k-points): 30 s on 16 vCPUs (Intel Xeon)."]}}